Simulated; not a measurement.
{"formula": "NdCoSi2", "space_group": "Cmcm", "property": "electric field gradients and quadrupole couplings", "method": {"name": "r²SCAN", "program": "our DFT code", "known_error": "In our tests on 74 crystals, 83 quadrupole couplings of various elements lay typically 10% from the measured ones, and within 25% four times in five, though small ones can be far off."}, "notes": ["The gradients are for atoms at rest. Vzz is the tensor's principal value of largest size. A coupling is the size of eQVzz/h, for the isotope's tabulated quadrupole moment Q (Stone, IAEA, INDC(NDS)-0833, 2021). A site's number counts its element's sites in the structure's order.", "In our tests on five metals of lanthanides with 4f in the core, each relaxed in both codes, our DFT code's and VASP's gradients at atoms other than the lanthanide and Pt differed by up to a quarter, and small ones and their asymmetries by more.", "Any hyperfine field from the 4f moments of Nd is left out.", "The remaining notes are on the crystal's structure and ground state.", "Nd is calculated as trivalent, with its 4f electrons held in the core, so their moment and levels are left out. Its PAW file is pslibrary's, regenerated with an added f projector that was set by agreement with VASP."], "caution": "Some of these results are doubtful; see the notes after them.", "structure": {"cell": {"a": 4.154, "b": 16.311, "c": 4.044}, "sites": [["Nd", "4c", 0, 0.1079, 0.25], ["Co", "4c", 0, 0.3183, 0.25], ["Si", "4c", 0, 0.4559, 0.25], ["Si", "4c", 0, 0.75, 0.25]], "relaxed_in": "r²SCAN", "starting_structure": "a calculated one from the Materials Project"}, "values": {"sites": {"Nd": {"Vzz_1e21_V_per_m2": null}, "Co": {"Vzz_1e21_V_per_m2": 0.65, "asymmetry": 0.82, "Vzz_axis": "along a", "isotope": "59Co", "quadrupole_coupling_size_MHz": 6.57, "highest_NQR_line_MHz": 1.31}, "Si1": {"Vzz_1e21_V_per_m2": 2.81, "asymmetry": 0.29}, "Si2": {"Vzz_1e21_V_per_m2": -2.34, "asymmetry": 0.64}}}, "ground_state": {"method": "r²SCAN", "program": "our DFT code", "energy_above_hull_meV_per_atom": 0, "magnetic_order_without_4f_moments": "none"}, "notes_on_the_results": {"notes": ["In 10²¹ V/m², Vzz comes out as +4.48 (asymmetry 0.54) at Nd. That isn't given as a value, since the 4f electrons are frozen as a round shell, which leaves out their own gradient.", "By Löwdin's projections, Co's d orbitals hold 8.05 electrons, and dxy + dx²−y² − (dxz + dyz)/2 − dz² is +0.01, with z along the axis of Vzz. These counts move charge from anions to cations, so they compare only between sites with like neighbours, and to about 0.03 electron. A positive imbalance makes Vzz more positive, but uneven p orbitals, which aren't counted, often outweigh it.", "At Si1 and Si2, a coarser mesh of k-points may change the gradient by up to a quarter, or by 0.04 × 10²¹ V/m² where it is small.", "Where the asymmetry is near 1, Vzz's sign and axis say little."]}, "run_times": {"this_property": ["Our DFT code, r²SCAN single point with electric field gradients, 2 runs (8 atoms): 14 s (1,350 k-points) and 18 s (2,940 k-points) on 16 vCPUs (AMD EPYC).", "Our DFT code, r²SCAN single point (8 atoms, 630 k-points): 29 s on 4 vCPUs (AMD EPYC).", "Together these used 10 vCPU-minutes."]}}